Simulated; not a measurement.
{"formula": "AgAlGeO4", "space_group": "I-4", "property": "lattice thermal conductivity", "of": {"temperature_K": 600}, "method": {"name": "the phonons' Boltzmann equation with three-phonon, four-phonon and isotope scattering, and wave-like tunnelling between branches, on forces from r²SCAN", "program": "The DFT code, phono3py 4.13 and FourPhonon 1.3, with our own scripts for the force constants", "known_error": "In our test of r²SCAN near 300 K on 7 crystals with such strongly damped phonons, it was typically a factor of 1.4 from the measured value, and mostly too low."}, "notes": ["The crystal is taken as perfectly ordered, and any mixing of its elements on one kind of site, as in a solid solution, would usually lower the conductivity, and greatly if their masses differ widely.", "The conductivity is a mean over directions, for the perfect lattice as it is at 0 K, whether or not that survives to this temperature.", "The force constants were fitted to the forces in 206 randomly displaced supercells, with Born charges found by perturbation theory with r²SCAN.", "The strongest bonds set the cubic forces' share, which says little of a loosely held atom.", "The carriers' medians are weighted by the heat that each mode carries, and that of the free path needn't be the product of the other two. These medians follow whichever modes still carry the heat, so more scattering can raise them.", "Branches are counted from the lowest at each wavevector.", "The phonons' mesh has 1,694 wavevectors, and a listed mode's share of the heat is that of all its equivalent wavevectors together. The modes nearest Γ also stand for the longer waves that the mesh misses, so their shares, and those of the lowest frequencies, depend on the mesh. The four-phonon rates are sampled at random, so the lifetime and share of a mode that is scattered mostly that way can be far off.", "Tunnelling between branches is in the conductivity, and is left out of the shares of the heat and of the medians.", "Wavevectors q are in the reciprocal axes of the conventional cell.", "The remaining notes are on the crystal's structure and ground state.", "r²SCAN puts Cu's and Ag's filled d levels too high, so such a compound's gap is typically 0.8 to 1.5 eV too narrow, and can close."], "caution": "Some of these results are doubtful; see the notes after them.", "values": {"conductivity_W_per_m_K": 1.6, "conductivity_by_axis_W_per_m_K": {"a": 1.7, "b": 1.7, "c": 1.4}, "isotopically_pure_conductivity_W_per_m_K": 1.6, "conductivity_in_100_nm_grains_W_per_m_K": 1.4, "conductivity_by_axis_within_one_100_nm_grain_W_per_m_K": {"a": 1.5, "b": 1.5, "c": 1.2}, "frequency_below_which_heat_is_carried_in_100_nm_grains_cm-1": {"50%": 71, "90%": 301}, "percent_of_heat_by_the_lowest_three_branches_in_100_nm_grains": 53, "lattice_thermal_diffusivity_mm2_per_s": 0.61, "isochoric_heat_capacity_MJ_per_m3_K": 2.62, "heat_carriers": {"median_free_path_nm": 3.9, "median_speed_km_per_s": 2.1, "median_lifetime_ps": 2.2, "percent_of_heat_capacity_that_carries_half_the_heat": 1.6}, "frequency_below_which_heat_is_carried_cm-1": {"50%": 49, "90%": 290}, "percent_of_heat_by_frequency_cm-1": {"0 to 50": 51, "50 to 100": 12, "100 to 150": 15, "150 to 200": 5, "200 to 250": 3, "250 to 300": 6, "300 to 350": 3, "350 to 400": 1, "over 400": 5}, "percent_of_heat_by_branch": {"1": 22, "2": 25, "3": 14, "4": 6, "5": 6, "6": 9, "7 to 21": 18}, "modes_that_carry_the_most_heat": [{"branch": 1, "at": "q = (1/11, 0, 0)", "equivalent_wavevectors": 4, "frequency_cm-1": 12, "speed_km_per_s": 2.1, "lifetime_ps": 68, "percent_of_heat": 4.3}, {"branch": 2, "at": "q = (1/11, 0, 0)", "equivalent_wavevectors": 4, "frequency_cm-1": 15, "speed_km_per_s": 2.5, "lifetime_ps": 45, "percent_of_heat": 4.2}, {"branch": 1, "at": "q = (1/11, 0, 1/7)", "equivalent_wavevectors": 8, "frequency_cm-1": 17, "speed_km_per_s": 1.8, "lifetime_ps": 38, "percent_of_heat": 3.3}, {"branch": 3, "at": "q = (1/11, 0, 0)", "equivalent_wavevectors": 4, "frequency_cm-1": 30, "speed_km_per_s": 4.8, "lifetime_ps": 7.4, "percent_of_heat": 2.6}, {"branch": 2, "at": "q = (1/11, 0, 1/7)", "equivalent_wavevectors": 8, "frequency_cm-1": 22, "speed_km_per_s": 2.6, "lifetime_ps": 14, "percent_of_heat": 2.5}, {"branch": 1, "at": "q = (0, 0, 1/7)", "equivalent_wavevectors": 2, "frequency_cm-1": 15, "speed_km_per_s": 2.3, "lifetime_ps": 51, "percent_of_heat": 2.2}, {"branch": 2, "at": "q = (0, 0, 1/7)", "equivalent_wavevectors": 2, "frequency_cm-1": 15, "speed_km_per_s": 2.3, "lifetime_ps": 51, "percent_of_heat": 2.2}, {"branch": 3, "at": "q = (1/11, 0, 1/7)", "equivalent_wavevectors": 8, "frequency_cm-1": 41, "speed_km_per_s": 4.3, "lifetime_ps": 4.4, "percent_of_heat": 2.1}], "heat_capacity_weighted_anharmonic_linewidth_percent_of_frequency": 6.6, "cubic_forces_at_classical_thermal_displacements_percent_of_harmonic": 22, "four_phonon_percent_of_heat_carrying_phonons_scattering": 25, "tunnelling_percent_of_conductivity": 26}, "structure": {"cell": {"a": 5.059, "c": 7.82}, "sites": [["Ag", "2a", 0, 0, 0], ["Al", "2b", 0, 0, 0.5], ["Ge", "2c", 0, 0.5, 0.25], ["O", "8g", 0.1417, 0.2533, 0.3764]], "relaxed_in": "r²SCAN", "starting_structure": "a calculated one from the Alexandria database"}, "ground_state": {"method": "r²SCAN", "program": "dft", "energy_above_hull_meV_per_atom": 63, "magnetic_order": "none"}, "notes_on_the_results": {"notes": ["The conductivity would be 27% higher without four-phonon scattering, and unchanged in the relaxation-time approximation.", "Our own correction for the longest sound waves, which phono3py's mesh samples poorly, gives 9% of the conductivity.", "The grains' walls are taken to scatter every phonon. The conductivity in grains includes 0.42 W/(m K) of tunnelling, which was calculated again with the walls' scattering added to the modes' widths. The values by axis within one grain include tunnelling.", "Tunnelling isn't calculated again for the mean values without four-phonon scattering and with one isotope of each element, but is held at 0.42 W/(m K).", "By the fitted force constants, the lowest optical mode at Γ is 71 cm⁻¹, moving the atoms mostly along c, with 60% of its kinetic energy on Ag, 16% on O and 15% on Ge; and the lowest mode of the waves that double the cell, at q = (1/2, 0, 1/2), is 35 cm⁻¹, moving the atoms mostly along c, with 67% of its kinetic energy on Ag, 15% on Ge and 14% on O. Under 40 cm⁻¹ the fit can be off by tens of cm⁻¹, and can hide a weak instability. A mode can be low because its atoms are heavy, so these shares needn't show which atom is held most loosely.", "At 600 K its phonons are strongly damped. Heat then also shifts their frequencies, which is left out, and can change the value by a third or more.", "A separate calculation of its harmonic spectrum, by frozen waves, found no imaginary mode at its own wavevectors."]}, "run_times": {"this_property": ["Drawing of randomly displaced supercells: 2 s on 4 vCPUs (AMD EPYC).", "r²SCAN single point, 210 runs: from 7 s (21 atoms, 9 k-points) to 23 s (35 atoms, 16 k-points) on 4 vCPUs (AMD EPYC), summing to 43 min.", "r²SCAN DFPT permittivity and Born charges with their ground state (7 atoms, 144 k-points, further k-points of its own for the field's response): 10 s on 16 vCPUs (AMD EPYC).", "phono3py and FourPhonon, phonon Boltzmann transport with three-phonon scattering and randomly sampled four-phonon processes, after a fit of force constants to given forces (7 atoms, 1,694 three-phonon q-points): 4.7 min on 16 vCPUs (AMD EPYC).", "Together these used 4.1 vCPU-hours."]}}